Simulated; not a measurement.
{"formula": "Tl3BiSe4", "space_group": "R-3m", "property": "plasma frequency and Fermi velocity", "method": {"name": "r²SCAN+rVV10", "program": "The DFT code and BoltzTraP2 26.3.1", "known_error": "In our tests on 28 metals, its plasma frequencies missed the measured ones by 13% in the median and were mostly too high, most of all in the magnets Fe and FeSn, at 1.7 and 2.6 times the measured."}, "notes": ["BoltzTraP2 interpolated the bands from 1909 irreducible k-points. The sums over the Fermi surface are at 300 K, without spin–orbit coupling. The plasma frequency is Drude's, unscreened. All electrons are taken to have one mean free path λ, which isn't calculated. Correlations that make electrons heavier are left out.", "The remaining notes are on the crystal's structure and ground state.", "The ground state's two gaps alone don't show whether spin–orbit coupling has inverted the bands."], "caution": "Some of these results are doubtful; see the notes after them.", "structure": {"cell": {"a": 4.203, "c": 44.601}, "sites": [["Tl", "3a", 0, 0, 0], ["Tl", "6c", 0, 0, 0.2518], ["Bi", "3b", 0, 0, 0.5], ["Se", "6c", 0, 0, 0.1292], ["Se", "6c", 0, 0, 0.3685]], "relaxed_in": "r²SCAN+rVV10", "starting_structure": "a calculated one from the Alexandria database"}, "values": {"plasma_frequency_eV": 0.31, "rms_fermi_velocity_1e5_m_per_s": 2.45, "resistivity_times_mean_free_path_1e-16_ohm_m2": null, "lowest_plasma_frequency_eV": 0.26, "highest_plasma_frequency_eV": 0.38, "resistivity_times_mean_free_path_along_best_axis_1e-16_ohm_m2": 964, "resistivity_times_mean_free_path_along_worst_axis_1e-16_ohm_m2": null}, "ground_state": {"method": "r²SCAN+rVV10", "program": "dft", "energy_above_hull_meV_per_atom": 19, "magnetic_order": "none"}, "notes_on_the_results": {"notes": ["The plasma frequency is 0.26 eV in the ab plane and 0.38 along c, with a root mean square of 0.31. On their own k-mesh, these sums have 0.017 states per eV and atom at the Fermi level.", "The resistivity times λ is 1800 × 10⁻¹⁶ Ω m² in the ab plane and 964 along c, with a harmonic mean of 1400. A product of over 999 isn't given as a value, since it is only rough, and the k-mesh's noise can make it far too low.", "In this method it has few carriers, whose number rests on a slight overlap of the bands, so these figures are only rough.", "The remaining notes are on the crystal's structure and ground state.", "The ground state's bands, in r²SCAN+rVV10, touch or overlap only slightly, and that functional can close a real gap."]}, "run_times": {"this_property": ["r²SCAN+rVV10 single point with band energies (8 atoms, 121 k-points, bands at 48 k-points): 18 s on 4 vCPUs (Intel Xeon).", "r²SCAN+rVV10 single point with band energies, 8 runs (8 atoms, 121 k-points): from 10 s (bands at 320 k-points) to 97 s (bands at 1,909 k-points) on 16 vCPUs, summing to 3.8 min.", "BoltzTraP2, band interpolation and Boltzmann transport, 5 runs (8 atoms, 2 bands): from 3 s (48 irreducible k-points) to 22 s (1,909 irreducible k-points) on 4 vCPUs (AMD EPYC), summing to 35 s.", "Together these used 65 vCPU-minutes."]}}